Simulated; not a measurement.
{"formula": "CaRu2GeP", "space_group": "I4mm", "property": "surface energy and work function", "of": {"face": "(0 0 1)", "terminations": ["half a plane of Ca, with P at 1.38 Å beneath it as cut", "half a plane of Ca, with Ge at 1.26 Å beneath it as cut"]}, "method": {"name": "r²SCAN on a slab", "program": "dft", "known_error": "In our r²SCAN tests, work functions were 0.2 eV too low on average and up to 0.7 (37 faces of 16 crystals), and five elements' mean surface energies within 21% of measurement; compounds' are untested."}, "notes": ["The surface stress is rough: in our test on one face of a metal, it went from 0.8 to 1.9 N/m with the mesh and the thickness.", "The cut leaves half of one plane on each side, and a face that ends in a whole plane can have very different values.", "The cut breaks 23.3 Ca–Ru (3.17 to 3.28 Å), 11.7 Ca–Ge (3.19 Å), 11.7 Ca–P (3.24 Å) and 5.8 Ge–P (2.64 Å) bonds per nm², for the two new faces together.", "The slab's two sides differ, so its energy and stress are their means, and any pair of numbers is in the order of the terminations.", "The slab is bare and stoichiometric. A learned potential (PET-OMat) chose its cut and starting positions, from which r²SCAN relaxed it, with its middle held. A reconstruction may have been missed, and no other thickness was tried."], "values": {"mean_surface_energy_J_per_m2": 0.96, "work_function_eV": [1.51, 2.14], "mean_tensile_surface_stress_averaged_over_directions_N_per_m": 0.1, "outer_atoms_move_out_from_slab_middle_A": [{"Ca": -0.38}, {"Ca": -0.35}]}, "structure": {"cell": {"a": 4.141, "c": 9.885}, "sites": [["Ca", "2a", 0, 0, 0], ["Ru", "4b", 0, 0.5, 0.2431], ["Ge", "2a", 0, 0, 0.3731], ["P", "2a", 0, 0, 0.6397]], "relaxed_in": "r²SCAN", "starting_structure": "a calculated one from the Open Quantum Materials Database", "slab": {"atoms": 30, "thickness_A": 14.8, "surface_cell": {"a": 5.86, "b": 5.86, "gamma": 90.0}}}, "ground_state": {"method": "r²SCAN", "program": "dft", "energy_above_hull_meV_per_atom": 0, "magnetic_order": "none"}, "notes_on_the_results": {"notes": ["Another cut of this face gives 1.05 J/m², as the mean of its two sides."]}, "run_times": {"this_property": ["The learned potential PET-OMat, first guess at the structure, which DFT may not use (5 atoms): 12 s on 4 vCPUs (AMD EPYC).", "The learned potential PET-OMat, screening and relaxations of candidate slabs, 3 runs (at most 112 atoms): from 43 s (1 face) to 1.9 min (12 faces) on 16 vCPUs, summing to 3.5 min.", "r²SCAN relaxation in a fixed cell, 5 runs (cell with vacuum): from 12 s (15 atoms, 81 k-points, 5 steps) to 62 s (30 atoms, 45 k-points, 5 steps) on 16 vCPUs, summing to 3.3 min.", "r²SCAN single point, 4 runs: from 19 s (5 atoms, 14×14×14 k-mesh) to 82 s (5 atoms, 2,548 k-points) on 4 vCPUs (AMD EPYC), summing to 3.5 min.", "r²SCAN single point, 5 runs: from 32 s (20 atoms, 196 k-points, cell with vacuum) to 1.9 min (30 atoms, 100 k-points, cell with vacuum) on 16 vCPUs, summing to 6.3 min.", "Together these used 3.7 vCPU-hours.", "These runs were for 5 cuts of its faces together."]}}